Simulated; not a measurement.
{"formula": "Mg3CdTe4", "space_group": "P-43m", "property": "point defect", "of": {"defect": "F on Te's site"}, "method": {"name": "r²SCAN+rVV10 supercell at one k-point, searched from several starting structures in PBEsol, corrected for its size, and set against HSE06's band edges, with the energies of the states that are stable or nearly so from a larger supercell of 96 atoms", "program": "VASP 6.6.1, with our DFT code for the band edges and the permittivity, and pydefect 0.10.1 for the correction", "known_error": "Twenty donors' levels were 0.15 eV from measured ones on average, but the seven deeper than 0.1 eV were 0.4 off and the worst 1.4; formation energies were 0.5 eV off for Schottky and Frenkel pairs, nearly all in halides, and a like calculation of neutral oxygen vacancies was 0.8 eV off; those tests had no larger supercell."}, "notes": ["Charges from +1 to −1 were calculated, in a supercell of 48 atoms whose images lie 11.2 Å apart. There, at one mean-value k-point, away from Γ, VASP relaxed eleven defect structures with PBEsol, and then, with r²SCAN+rVV10, the best at each charge that the defect held. A relaxation stops, often at its first step in the second functional, once it is predicted to gain under 4 meV more in the first or 8 meV in the second, and that gain is counted. One that runs out of steps may have up to 50 meV left. The size correction (after Kumagai and Oba) uses a static permittivity of 7.9.", "F₂ is taken as no richer than at 1000 K and 1 bar, and all else is at 0 K.", "The remaining notes are on the crystal's structure and ground state.", "The gap in r²SCAN+rVV10 is typically 20 to 30% too narrow, by our tests.", "With spin–orbit coupling a gap in r²SCAN+rVV10 is usually too narrow, so it needn't be nearer the real one than the gap without."], "caution": "Some of these results are doubtful; see the notes after them.", "values": {"host_band_gap_eV": 2.75, "stable_charges": [1, -1], "transition_levels": [{"charges": "+1/-1", "above_valence_band_eV": 1.81, "below_conduction_band_eV": 0.95}], "formation_energy_with_fermi_level_at_valence_band_top_eV": {"+1": 0.45, "0": 2.52, "-1": 4.07}, "formation_energy_with_fermi_level_in_mid_gap_eV": 1.83, "growth_for_these_energies": {"favours_the_defect": "most", "chemical_potentials_from_elements_at_0_K_eV": {"F": -5.3, "Te": -1.03}, "in_equilibrium_with": ["elemental Cd", "solid MgTe from the Materials Project", "solid MgF₂ from the Materials Project"]}, "capture_of_a_carrier": {"charge_before": -1, "captures": "hole", "zero_phonon_line_eV": 1.55, "relaxation_energy_eV": 0.65, "mean_phonon_energy_meV": 19, "huang_rhys_factor": 33.7, "classical_barrier_to_nonradiative_capture_eV": 0.31, "emission_peak_if_radiative_eV": 0.89, "emission_width_at_300_K_eV": 0.44}}, "structure": {"cell": {"a": 6.458}, "sites": [["Mg", "3c", 0, 0.5, 0.5], ["Cd", "1a", 0, 0, 0], ["Te", "4e", 0.253, 0.253, 0.253]], "relaxed_in": "r²SCAN+rVV10", "starting_structure": "an ordered model of a disordered alloy, made by putting other elements into a structure from the Materials Project or the Crystallography Open Database and relaxing it with the learned potential PET-OMat"}, "ground_state": {"method": "r²SCAN+rVV10", "program": "our DFT code", "energy_above_hull_meV_per_atom": 2, "magnetic_order": "none"}, "notes_on_the_results": {"notes": ["Aligned by the mean electrostatic potential, HSE06's valence-band top lies 0.26 eV below r²SCAN+rVV10's, and its conduction-band bottom 0.09 eV above r²SCAN+rVV10's, whose gap is 2.40 eV with the supercell's settings. These values leave out spin–orbit coupling, which narrows the ground state's gap by 0.26 eV. Unless it is said below, a deep level stays put while those edges move, so its depth changes by that edge's shift.", "With r²SCAN+rVV10, VASP also relaxed the states that are stable or nearly so in a larger supercell, of 96 atoms whose images lie 15.8 Å apart, and corrected them likewise. That changed their energies by +0.03 eV at +1, +0.01 eV at 0 and −0.01 eV at −1. The results include those changes, while the structures, the relaxation that follows a capture and any other state's energy are the first cell's. Counting from the valence-band top, the first cell alone gave (+1/−1) at 1.83 eV.", "The level (+1/−1) takes more than one electron at once (negative U), and there the charge 0 lies 0.26 eV higher.", "At a charge of +1, it has 2 Mg at 1.91 Å, where Te had 3 Mg at 2.79 Å and 1 Cd at 2.83 Å (of which 1 Mg is now 4.26 Å away and 1 Cd is now 4.33 Å away), and lies 1.1 Å off the site, and one Cd atom has moved 0.7 Å away from the defect's site. At a charge of −1, it has 2 Mg at 1.90 Å, where Te had 3 Mg at 2.79 Å and 1 Cd at 2.83 Å (of which 1 Mg is now 3.68 Å away and 1 Cd is now 3.26 Å away), and lies 1.5 Å off the site, and one Cd atom has moved 1.2 Å towards the defect's site.", "These energies put the crystal 2 meV per atom above its competing phases of other formulas, which is within the functional's error, so it is taken as level with them, which narrows the chemical potentials' range or fixes them.", "At a charge of −1 the defect can capture a hole from the valence-band top, which frees 1.55 eV. The atoms then move, by 8.9 amu^½ Å in mass-weighted distance, and give 0.65 eV to phonons, so the emission peaks at 0.89 eV. Of that relaxation, 0.08 eV is the correction for the cell's size, mostly for the ions' polarisation beyond it. The motion and its forces are only those within the cell. By the forces that set off that motion, the phonons' mean energy is 19 meV, and so the Huang–Rhys factor is 34. That makes the band 0.26 eV wide at half its height in the cold, and 0.44 eV at 300 K. The two states' parabolas cross 0.31 eV up, which is the classical barrier to capture without light. Any error in HSE06's gap passes into these energies. This capture is at the level (0/−1), 1.55 eV above the valence-band top and 1.21 eV below the conduction-band bottom. That isn't among the levels above, since the state at a charge of 0 misses being stable by 0.26 eV where it comes nearest. In that state, with one unpaired electron and 35% of the atoms' spin on one Cd, it has 2 Mg at 1.92 Å, where Te had 3 Mg at 2.79 Å and 1 Cd at 2.83 Å (of which 1 Mg is now 3.59 Å away and 1 Cd is now 3.53 Å away), and lies 1.2 Å off the site. Stiff modes rule the phonons' mean energy, so the Huang–Rhys factor is a lower bound. In our tests in GaN, this method's emission peaks were 0.15 to 0.9 eV too low.", "Only the nearest neighbours are listed, so longer bonds may be left out. HSE06 often makes so wide a gap too narrow, by a few tenths of an eV or, in the widest, by over 2 eV, so levels may lie further from one edge or both than is given, and one just inside the true gap may be missed. The edges' error also passes into the formation energies of charged states, and of those with a shallow or localised carrier."]}, "run_times": {"this_property": ["Our DFT code, r²SCAN single point, 2 runs (8 atoms): 12 s (32 k-points) and 12 s (128 k-points) on 4 vCPUs (Intel Xeon).", "Our DFT code, r²SCAN single point with band energies, 3 runs (8 atoms): from 7 s (5×5×5 k-mesh, bands at 4 k-points) to 13 s (32 k-points, bands at 19 k-points) on 4 vCPUs (Intel Xeon), summing to 28 s.", "Our DFT code, HSE06 single point (8 atoms, 32 k-points): 16 s on 16 vCPUs (AMD EPYC).", "Our DFT code, r²SCAN DFPT Γ-point phonons, permittivity and Born charges with their ground state (8 atoms, 54 k-points, further k-points of its own for the field's response): 99 s on 4 vCPUs (Intel Xeon 6975P-C).", "pydefect, finite-size charge corrections, 15 runs: 2 to 4 s each on 4 vCPUs, summing to 40 s.", "Its runs, timed or not, include those on the perfect crystal, and any on an element, but not those behind its hull of competing phases."]}}